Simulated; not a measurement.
{"title": "SiCl₄(g) + H* → SiCl₃* + HCl(g), at a surface Sn atom next to Ge on H-covered Ge(001)-2×1", "sort": "exchange with a surface group", "process": "epitaxy on Ge from the vapour, or its doping, pretreatment or contamination", "equation": "SiCl₄(g) + H* → SiCl₃* + HCl(g)", "surface": "H-covered Ge(001)-2×1: rows of dimers, eight to a cell. Each dangling bond bears H. The site is the two atoms of one dimer (Sn and Ge), which each bear H. The step takes place at the first of those two atoms. In the equation, * marks a group on the surface.", "molecules": ["silicon tetrachloride"], "series": [{"series": "exchange with a surface group, as the reaction changes (crystal: Ge; face: (001)-2×1; cover of the other sites: H; at a surface Sn atom next to Ge)", "what_changes": "the reaction", "here": "SiCl₄(g) + H* → SiCl₃* + HCl(g)"}, {"series": "exchange with a surface group, as the site's atoms change (reaction: SiCl₄(g) + H* → SiCl₃* + HCl(g); crystal: Ge; face: (001)-2×1; cover of the other sites: H)", "what_changes": "the site's atoms", "here": "at a surface Sn atom next to Ge"}], "method": {"slab": "The slab has 7 atomic layers, and was built at the bulk's r²SCAN+rVV10 lattice constants. Its lowest two layers are held, as is the underside's ending of H. The top's reconstruction and cover were chosen, and weren't tested against others. For this record DFT relaxed all but the 64 held atoms of the slab's 160 (SnGe₁₁₁H₄₈), in a periodic cell of 16.00 by 16.00 Å at 90° (2.56 nm²) that is 25 Å high.", "dft": "Plane-wave PAW DFT in our DFT code, with a cutoff of 510 eV (around which the plane waves fade out), the single k-point (0.25, 0.25), Gaussian smearing of 0.02 eV and a dipole correction. Each gas is one molecule in a box, at the same cutoff. Structures were converged on r²SCAN+rVV10's own forces, to 0.03 eV/Å unless a doubt says otherwise, by our optimiser, in which a learned potential only chooses the next point. Each energy is then a single point with a search for lower electronic states, magnetic ones included. The values in HSE06-D3(BJ), rev-vdW-DF2, RPBE and ωB97M-V are such single points on r²SCAN+rVV10's structures, and not those methods' own minima or saddles. RPBE has no dispersion term, so can put a state that dispersion binds, as it does a large adsorbed molecule, far too high.", "search": "Paths were searched with the potential PET-MAD (PET-MAD-S 1.6, learned from r²SCAN without spin), with D3(BJ) added. From 1 choice of reacting atoms it relaxed 240 poses with the bonds half made, tried to climb from 14 of them to saddles, and drove the bonds from 78 other starts, and found 0 paths. A path, or another reaction altogether, may exist.", "zero_point_terms": "They are harmonic, from the vibrations of 11 atoms at and around the reacting bonds, with all the others held. Each is for r²SCAN+rVV10's own states, and needn't suit a method whose value is between others."}, "known_errors": ["This sort of step hasn't been checked against measurements. Where 17 of our saddles' energies from the gas were set against experiments, mostly for small molecules on silicon and metals, r²SCAN+rVV10 was off by 0.38 eV on average (70% of their mean size), and too low in 16. On the same structures the error was 0.30 eV (55%) in rev-vdW-DF2, 0.28 eV (51%) in RPBE.", "In 94 random steps of this kind, a second search with two to four times the tries found a path more than 0.1 eV lower, or one with no barrier, in 6, where barriers averaged 1.0 eV. Six slower ones hadn't ended, and neither search can find a mechanism that wasn't among its routes.", "On our structures, mostly of non-metals, VASP's single points repeated 133 of r²SCAN+rVV10's barriers to 0.008 eV on average (1% of their mean size), and 159 reaction energies to 0.012 eV (1%). A finer k-mesh moved such values by under 0.01 eV on average (under 1%), and by 0.17 eV at most.", "Energies are electronic ones, extrapolated to no smearing, with no zero-point, thermal or entropy terms and no spin–orbit coupling. They hold for this slab and coverage, and the slab's size wasn't varied for this case."], "reacting_bonds": {"where_the_product's_search_began": "the two bonds swap partners", "bonds_to_form": ["Si161–Sn11", "Cl162–H159"], "bonds_to_break": ["Si161–Cl162", "Sn11–H159"]}, "outcome": "No path for this step was found, so the barrier is unknown. One search ended thus: “The search with the potential found no path.” The product is the lowest that a separate search with the potential found, relaxed by DFT.", "values": [{"quantity": "barrier", "definition": "No path was found.", "eV": null}, {"quantity": "reaction energy", "definition": "The energy of the products apart less that of the reactants apart. It's negative where the step releases energy.", "eV": {"r²SCAN+rVV10": 0.28, "HSE06-D3(BJ)": 0.0, "rev-vdW-DF2": 0.16, "RPBE": 0.54, "ωB97M-V": 0.23}, "agreement": "The slab's 4 methods with dispersion span 0.28 eV, or 100% of r²SCAN+rVV10's value. RPBE, without dispersion, has the same sign as r²SCAN+rVV10.", "zero_point_term_to_add_eV": {"r²SCAN+rVV10": -0.02}}], "states": {"about": "All of these are r²SCAN+rVV10's, unless a key names another method. An atom's number is its place in the cell, and a bonded neighbour is any atom within about 1.3 times the sum of the covalent radii, which at a saddle can be a mere contact. Stiff vibrations are the harmonic ones above 1300 cm⁻¹, of the atoms around the reacting bonds alone. Bader's charges are left out where their basins were doubtful, and on a slab with covalent bonds between like atoms, where their signs can mislead. Löwdin's are on another scale, and are too positive by the electrons that their orbitals miss, as their mean shows. A slab's gap and edges are those of the whole thin slab at its k-points, surface states and underside included, so they aren't the material's own. Those points omit Γ, so they can overstate even the slab's gap, and serve only to compare states. Where a molecule has no bound empty level, its LUMO is a state of its box. The dipole is the whole cell's, and is positive where its positive end is on top.", "in_order": [{"state": "the surface before the step", "is": "a minimum", "lengths_Å": {"Sn11–H159": 1.72}, "stiff_vibrations_per_cm": [1851, 2052], "bonded_neighbours_Å": {"Sn11": "H159 1.72, Ge23 2.61, Ge27 2.61, Ge12 2.67", "H159": "Sn11 1.72"}, "loewdin_charges_e": {"Sn11": 0.34, "H159": -0.07, "mean of all atoms": 0.03}, "gap_eV": {"r²SCAN+rVV10": 1.78, "HSE06-D3(BJ)": 2.17}, "band_edges_from_the_vacuum_eV": {"r²SCAN+rVV10": {"highest_filled": -5.12, "lowest_empty": -3.34}, "HSE06-D3(BJ)": {"highest_filled": -5.29, "lowest_empty": -3.12}}, "dipole_e_Å": 0.19}, {"state": "the arriving gas", "is": "a molecule of SiCl₄", "lengths_Å": {"Si161–Cl162": 2.02}, "bonded_neighbours_Å": {"Si161": "Cl162 2.02, Cl163 2.02, Cl164 2.02, Cl165 2.02", "Cl162": "Si161 2.02"}, "loewdin_charges_e": {"Si161": 1.19, "Cl162": -0.2, "mean of all atoms": 0.08}, "homo_lumo_gap_eV": {"r²SCAN+rVV10": 7.08, "HSE06-D3(BJ)": 7.89}}, {"state": "the surface after the step", "is": "a minimum", "lengths_Å": {"Si161–Sn11": 2.57}, "stiff_vibrations_per_cm": [2057], "bonded_neighbours_Å": {"Sn11": "Si161 2.57, Ge27 2.61, Ge23 2.61, Ge12 2.67", "Si161": "Cl163 2.05, Cl165 2.06, Cl164 2.06, Sn11 2.57"}, "loewdin_charges_e": {"Sn11": 0.19, "Si161": 0.88, "mean of all atoms": 0.03}, "gap_eV": {"r²SCAN+rVV10": 1.77, "HSE06-D3(BJ)": 2.16}, "band_edges_from_the_vacuum_eV": {"r²SCAN+rVV10": {"highest_filled": -5.26, "lowest_empty": -3.48}, "HSE06-D3(BJ)": {"highest_filled": -5.44, "lowest_empty": -3.28}}, "dipole_e_Å": -0.01}, {"state": "the leaving gas", "is": "a molecule of HCl", "lengths_Å": {"Cl162–H159": 1.28}, "stiff_vibrations_per_cm": [2969], "bonded_neighbours_Å": {"H159": "Cl162 1.28", "Cl162": "H159 1.28"}, "loewdin_charges_e": {"H159": 0.28, "Cl162": -0.19, "mean of all atoms": 0.05}, "homo_lumo_gap_eV": {"r²SCAN+rVV10": 7.77, "HSE06-D3(BJ)": 8.29}}]}, "structures": {"about": "Positions in Å of the reacting groups and the atoms that hold them, with the vacuum along +z. The slab is periodic in its plane, so two bonded atoms may be printed a cell apart. The minima and saddles are r²SCAN+rVV10's.", "the surface before the step": "Sn11 8.73 8.00 15.54; Ge12 11.39 8.00 15.39; Ge23 8.09 5.93 14.08; Ge27 8.09 10.07 14.08; H159 8.12 8.00 17.15", "the surface after the step": "Sn11 8.73 8.00 15.49; Ge12 11.40 8.00 15.39; Ge23 8.08 5.92 14.06; Ge27 8.09 10.08 14.05; Si161 7.48 8.08 17.74; Cl163 8.70 8.24 19.38; Cl164 6.20 9.69 17.75; Cl165 6.33 6.39 17.97"}, "run_times": ["relaxations with the learned potential PET-MAD and D3(BJ) (160 atoms): 27 s on 8 vCPUs (AMD EPYC).", "search for the step's paths with the learned potential PET-MAD and D3(BJ), 2 runs (165 atoms): 7,454 to 21,936 s each on 16 vCPUs (AMD EPYC).", "search for the lowest product with the learned potential PET-MAD and D3(BJ) (165 atoms): 339 s on 16 vCPUs (Intel Xeon).", "r²SCAN+rVV10 relaxation in our DFT code, with the learned potential PET-MAD choosing the steps, 2 runs (160 to 163 atoms): 137 to 149 s each on 16 vCPUs (AMD EPYC).", "r²SCAN+rVV10 single point in our DFT code, with a search for lower electronic states, 2 runs (160 to 163 atoms): 287 to 958 s each on 16 vCPUs (AMD EPYC, Intel Xeon).", "r²SCAN+rVV10 relaxation of a molecule in our DFT code, with the learned potential PET-MAD choosing the steps, 2 runs (2 to 5 atoms): 13 to 20 s each on 8 vCPUs (AMD EPYC).", "r²SCAN+rVV10 single point of a molecule in our DFT code, with a search for lower electronic states, 2 runs (2 to 5 atoms): 20 to 25 s each on 8 vCPUs (AMD EPYC, AMD EPYC 9755).", "rev-vdW-DF2 single point of a molecule in our DFT code, with a search for lower electronic states, 2 runs (2 to 5 atoms): 12 s each on 8 vCPUs (AMD EPYC).", "RPBE single point of a molecule in our DFT code, with a search for lower electronic states, 2 runs (2 to 5 atoms): 7 to 16 s each on 8 vCPUs (AMD EPYC, Intel Xeon).", "HSE06-D3(BJ) single point of a molecule in our DFT code, with a search for lower electronic states, 2 runs (2 to 5 atoms): 11 to 14 s each on 8 vCPUs (AMD EPYC).", "ωB97M-V single point of a molecule in our DFT code, with a search for lower electronic states, 2 runs (2 to 5 atoms): 53 to 73 s each on 8 vCPUs (AMD EPYC, AMD EPYC 9755).", "rev-vdW-DF2 single point in our DFT code, with a search for lower electronic states, 2 runs (160 to 163 atoms): 230 to 580 s each on 16 vCPUs (Intel Xeon).", "RPBE single point in our DFT code, with a search for lower electronic states, 2 runs (160 to 163 atoms): 149 to 160 s each on 16 vCPUs (AMD EPYC).", "HSE06-D3(BJ) single point in our DFT code, with a search for lower electronic states, 2 runs (160 to 163 atoms): 38 to 48 s each on one H100.", "ωB97M-V single point in our DFT code, with a search for lower electronic states, 2 runs (160 to 163 atoms): 109 to 115 s each on one H100.", "r²SCAN+rVV10 force constants by finite differences in our DFT code, 2 runs (160 to 163 atoms): 1,091 to 1,526 s each on 16 vCPUs (AMD EPYC).", "r²SCAN+rVV10 force constants by finite differences in our DFT code, 2 runs (2 to 5 atoms): 23 to 76 s each on 8 vCPUs (AMD EPYC)."]}